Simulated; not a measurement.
{"formula": "Bi2S3", "space_group": "C2/m", "property": "phonon spectrum", "method": {"name": "harmonic phonons by finite displacements in r²SCAN+rVV10", "program": "Our DFT code for the forces and phonopy 4.13 for the interpolation, with our own scripts for the force constants and sums", "known_error": "In our tests of r²SCAN, 11 of 136 crystals with a measured structure had an imaginary mode, and in 7 crystals whose lowest mode was at 20i to 73i cm⁻¹, VASP's lay within 9 cm⁻¹ of it."}, "notes": ["The force constants are from frozen waves at 6 distinct wavevectors, on a superlattice that is at least 8 Å across.", "The LO–TO splitting is from Born charges and ε∞ found by perturbation theory in our DFT code with r²SCAN.", "The zone's boundary is listed only where a wave doubles the cell.", "The dispersion's lines are in the reciprocal axes of the conventional cell, and run from Γ up to the wave that doubles the primitive cell. A point with * is interpolated, which is least sure for the lowest branches, and can make a real mode imaginary. At ζ = 0 the longitudinal modes have their shift for that direction. On a superlattice under 10 Å across, a low mode with * can be off by half or more, as one was in our test of HfVGe.", "A negative frequency is an imaginary one.", "Wavevectors q are in the reciprocal axes of the conventional cell.", "The vibrations are calculated without spin–orbit coupling, which can shift them with such heavy atoms.", "The remaining notes are on the crystal's structure and ground state.", "The ground state's two gaps alone don't show whether spin–orbit coupling has inverted the bands.", "Without spin–orbit coupling, the gap in r²SCAN+rVV10 of a compound of Pb, Bi or Po can be far wider than the real one, as it is in PbTe and Bi₂Te₃.", "With spin–orbit coupling a gap in r²SCAN+rVV10 is usually too narrow, unless the bands are inverted, so it needn't be nearer the real one than the gap without."], "caution": "Some of these results are doubtful; see the notes after them.", "values": {"has_imaginary_modes": null, "highest_frequency_cm-1": 296, "optical_frequencies_at_gamma_cm-1": [32, 36, 37, 39, 41, 46, 48, 51, 56, 65, 66, 75, 77, 100, 104, 104, 109, 120, 124, 124, 137, 158, 174, 176, 191, 191, 203, 212, 220, 220, 222, 222, 226, 234, 242, 252, 258, 262, 266, 272, 283, 292], "frequencies_at_zone_boundary_cm-1": {"q = (1, 0, 0)": [-4, 27, 31, 32, 35, 37, 41, 42, 43, 49, 49, 55, 69, 70, 81, 84, 88, 97, 116, 117, 126, 135, 136, 143, 171, 178, 181, 186, 202, 205, 211, 220, 222, 224, 230, 234, 242, 246, 249, 262, 262, 269, 279, 285, 296], "q = (0, 0, 1/2)": [19, 21, 22, 25, 37, 39, 43, 47, 48, 49, 51, 55, 58, 65, 79, 81, 96, 104, 104, 105, 105, 119, 122, 140, 171, 182, 199, 200, 200, 204, 213, 215, 222, 224, 227, 234, 242, 249, 254, 261, 262, 268, 270, 290, 291], "q = (1, 0, 1/2)": [26, 30, 31, 34, 35, 39, 42, 43, 45, 46, 53, 55, 69, 72, 75, 80, 88, 99, 102, 114, 125, 128, 142, 151, 167, 174, 177, 200, 200, 209, 214, 214, 221, 224, 233, 234, 240, 248, 254, 256, 266, 269, 275, 290, 293], "q = (1/2, 1/2, 0)": [38, 42, 45, 47, 49, 52, 53, 54, 55, 57, 65, 73, 78, 89, 93, 99, 101, 109, 116, 121, 125, 129, 142, 151, 152, 156, 175, 188, 190, 205, 210, 213, 214, 217, 224, 230, 232, 240, 246, 251, 255, 263, 264, 274, 274], "q = (1/2, 1/2, 1/2)": [38, 42, 43, 46, 48, 52, 54, 54, 54, 58, 67, 71, 89, 89, 90, 93, 98, 106, 110, 115, 125, 136, 143, 146, 158, 158, 176, 186, 196, 201, 205, 211, 217, 218, 223, 227, 237, 239, 249, 250, 253, 261, 270, 271, 274]}, "dispersion_cm-1": {"(ζ, 0, 0)": {"ζ = 0": [0, 0, 0, 32, 36, 37, 39, 41, 46, 48, 53, 56, 66, 68, 77, 85, 100, 104, 109, 118, 120, 124, 137, 151, 166, 176, 183, 191, 203, 212, 220, 220, 220, 222, 226, 234, 242, 243, 258, 260, 262, 266, 279, 286, 292], "ζ = 1/2*": [10, 17, 31, 33, 36, 37, 38, 42, 45, 46, 51, 55, 56, 77, 82, 82, 95, 100, 109, 120, 125, 126, 138, 159, 165, 171, 180, 188, 204, 210, 211, 220, 220, 222, 229, 234, 242, 245, 252, 261, 266, 268, 279, 286, 294], "ζ = 1": [-4, 27, 31, 32, 35, 37, 41, 42, 43, 49, 49, 55, 69, 70, 81, 84, 88, 97, 116, 117, 126, 135, 136, 143, 171, 178, 181, 186, 202, 205, 211, 220, 222, 224, 230, 234, 242, 246, 249, 262, 262, 269, 279, 285, 296]}, "(0, ζ, 0)": {"ζ = 0": [0, 0, 0, 32, 36, 37, 39, 41, 46, 48, 51, 56, 65, 66, 75, 77, 100, 104, 109, 120, 123, 124, 137, 158, 174, 176, 182, 191, 203, 205, 212, 220, 220, 222, 226, 234, 242, 252, 258, 262, 266, 271, 272, 283, 292], "ζ = 1/2*": [39, 41, 46, 49, 50, 51, 53, 53, 55, 57, 60, 75, 79, 91, 93, 97, 106, 106, 121, 123, 126, 129, 143, 150, 152, 161, 167, 184, 191, 200, 211, 214, 214, 219, 222, 228, 233, 241, 244, 251, 252, 264, 267, 273, 276], "ζ = 1": [-4, 27, 31, 32, 35, 37, 41, 42, 43, 49, 49, 55, 69, 70, 81, 84, 88, 97, 116, 117, 126, 135, 136, 143, 171, 178, 181, 186, 202, 205, 211, 220, 222, 224, 230, 234, 242, 246, 249, 262, 262, 269, 279, 285, 296]}, "(0, 0, ζ)": {"ζ = 0": [0, 0, 0, 32, 36, 37, 39, 41, 46, 48, 52, 56, 66, 72, 77, 77, 100, 104, 105, 109, 120, 124, 124, 137, 161, 176, 191, 191, 203, 212, 216, 220, 220, 222, 226, 234, 242, 248, 253, 262, 262, 266, 273, 290, 292], "ζ = 1/4*": [11, 12, 24, 30, 31, 39, 40, 42, 47, 47, 55, 55, 64, 66, 75, 82, 98, 103, 104, 107, 113, 121, 124, 139, 166, 179, 192, 194, 206, 210, 210, 219, 222, 223, 227, 234, 242, 248, 254, 262, 262, 267, 272, 288, 293], "ζ = 1/2": [19, 21, 22, 25, 37, 39, 43, 47, 48, 49, 51, 55, 58, 65, 79, 81, 96, 104, 104, 105, 105, 119, 122, 140, 171, 182, 199, 200, 200, 204, 213, 215, 222, 224, 227, 234, 242, 249, 254, 261, 262, 268, 270, 290, 291]}}, "density_of_states": {"bin_width_cm-1": 20, "percent_of_modes": [1, 7, 13, 8, 8, 4, 5, 5, 6, 7, 9, 8, 6, 9, 2], "percent_imaginary": "<0.1"}, "mean_frequency_cm-1": null, "zero_point_energy_meV_per_atom": null, "vibrational_entropy_J_per_K_mol_atoms": null, "isochoric_heat_capacity_J_per_K_mol_atoms": null}, "structure": {"cell": {"a": 17.387, "b": 4.026, "c": 11.217, "beta": 95.25}, "sites": [["Bi", "4i", 0.1507, 0, 0.467], ["Bi", "4i", 0.1637, 0, 0.0784], ["Bi", "4i", 0.4804, 0, 0.202], ["S", "2a", 0, 0, 0], ["S", "4i", 0.0321, 0, 0.6459], ["S", "4i", 0.2947, 0, 0.3913], ["S", "4i", 0.3234, 0, 0.0865], ["S", "4i", 0.3633, 0, 0.7447]], "relaxed_in": "r²SCAN+rVV10", "starting_structure": "a calculated one from the Alexandria database"}, "ground_state": {"method": "r²SCAN+rVV10", "program": "our DFT code", "energy_above_hull_meV_per_atom": 32, "magnetic_order": "none"}, "notes_on_the_results": {"notes": ["It isn't settled whether any mode is imaginary. The lowest calculated mode is 4i cm⁻¹ at the zone-boundary point q = (1, 0, 0). That mode's stiffness is within the calculation's noise of zero. It has 73% of its kinetic energy on Bi and 27% on S, and moves the atoms mostly along c. S moves furthest.", "The optical frequencies at Γ are without the shift of the longitudinal modes, which takes none above the highest.", "The sums over the modes don't count as values, since they need every mode to be real, which is in doubt. With every imaginary mode taken as a real one of the same size, the sums over the zone give a mean frequency of 148 cm⁻¹, a zero-point energy of 27.5 meV per atom, and at 298 K an entropy of 39.2 and a heat capacity of 23.6 J/(K·mol of atoms).", "The remaining notes are on the crystal's structure and ground state.", "The crystal lies 32 meV per atom above another structure of this formula, a measured one (COD 9003474) in space group Pnma."]}, "run_times": {"this_property": ["Our DFT code, r²SCAN+rVV10 single point, 133 runs: from 10 s (15 atoms, 80 k-points) to 65 s (30 atoms, 40 k-points) on 16 vCPUs (AMD EPYC), summing to 73 min.", "Our DFT code, r²SCAN DFPT permittivity and Born charges with their ground state (15 atoms, 81 k-points, 384-point k-mesh for the density and further k-points of its own for the field's response): 2.5 min on 16 vCPUs (AMD EPYC).", "phonopy, phonon spectrum and thermal properties from given force constants (15 atoms): 14 s on 4 vCPUs (Intel Xeon).", "phonopy, phonon density of states from given force constants (15 atoms): 5 s on 4 vCPUs (Intel Xeon).", "phonopy, phonon dispersion from given force constants (15 atoms): 1 s on 4 vCPUs (Intel Xeon).", "Together these used 20 vCPU-hours."]}}